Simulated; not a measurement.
{"formula": "C12H23PSe", "space_group": "P-1", "property": "relaxed structure and formation energy", "method": {"name": "r²SCAN+rVV10", "program": "dft", "known_error": "On molecular and organic crystals with hydrogen in our tests, none with a Hubbard U, it put 14 formation energies 0.1 eV per atom below their measured enthalpies, and made volumes 5% too small, on average. Its competing phases and elements may have used any of our builds. Put on one zero, their energies agreed within 0.13 meV per atom in nine of ten, but about one magnetic run in fifty ended in another state."}, "notes": ["A learned potential took the relaxation's first steps, and DFT finished it. No distortion of lower symmetry was looked for, except any that an order of spins or orbitals brings, so the crystal may be unstable against one.", "The hull is built from a list of measured and predicted phases of these elements, in the same method. Most of those were relaxed by a learned potential and then loosely by DFT, which in a few left the potential's cell as it was.", "The formation energy leaves out zero-point energy, which matters with so much hydrogen.", "The cohesive energy is relative to free atoms, and not to free molecules.", "An organic compound can lie far above the hull and still keep, since its bonds change only over high barriers.", "The groups are judged by their atoms' distances, and leave out bonds to metals.", "A label such as C1 counts that element's sites, in the structure's order.", "Our list of phases has no other structure of this formula, so none was compared.", "In a crystal of molecules, the gap in r²SCAN+rVV10 was typically 35 to 45% narrower than by G₀W₀ in our tests."], "values": {"formation_energy_eV_per_atom": -0.163, "energy_above_hull_meV_per_atom": 41, "cohesive_energy_eV_per_atom": 4.28, "band_gap_eV": 4.31, "gap_is_direct": false, "least_direct_gap_eV": 4.37, "density_g_per_cm3": 1.49, "volume_Å3_per_atom": 8.34, "magnetic_order": "none", "covalent_groups_of_non_metals_per_formula_unit": {"C12H23PSe": 1}, "dimensions_of_bonding": 0, "is_polar": false, "nearest_neighbours_Å": {"C–H": 1.09, "C–P": 1.82, "P–Se": 2.13}, "neighbours": {"C1, C2, C3, C4, C9, C10, C11 and C12": "2 H at 1.09 to 1.10 Å (105 to 107° apart) and 2 C at 1.52 to 1.54 Å (C–C–C 112 to 117°)", "C5": "3 H at 1.09 Å and 1 C at 1.52 Å", "C6": "2 H at 1.09 and 1.10 Å (107° apart), 1 C at 1.52 Å and 1 P at 1.82 Å (C–C–P 113°)", "C7 and C8": "1 H at 1.09 to 1.10 Å, 2 C at 1.54 Å (C–C–C 115°) and 1 P at 1.82 to 1.83 Å", "H1, H2, H3, H4, H5, H6, H7, H8, H9, H10, H11, H12, H13, H14, H15, H16, H17, H18, H19, H20, H21, H22 and H23": "1 C at 1.09 to 1.10 Å", "P": "3 C (2 at 1.82 and 1 at 1.83 Å) and 1 Se at 2.13 Å", "Se": "1 P at 2.13 Å"}, "lowest_mixture_of_other_formulas": [{"formula": "CH4", "space_group": "I-43m", "share_of_atoms": 0.777, "formation_energy_eV_per_atom": -0.258, "structure_is_from": "the Materials Project"}, {"formula": "C", "share_of_atoms": 0.169}, {"formula": "PSe", "space_group": "P2_1/c", "share_of_atoms": 0.054, "formation_energy_eV_per_atom": -0.082, "structure_is_from": "the Materials Project"}], "energy_above_that_mixture_meV_per_atom": 41}, "structure": {"cell": {"a": 6.987, "b": 9.691, "c": 10.469, "alpha": 115.78, "beta": 102.02, "gamma": 92.23}, "sites": [["C", "2i", 0.0357, 0.4232, 0.2792], ["C", "2i", 0.0566, 0.5279, 0.8382], ["C", "2i", 0.0574, 0.7343, 0.7427], ["C", "2i", 0.2094, 0.957, 0.3454], ["C", "2i", 0.2286, 0.917, 0.4727], ["C", "2i", 0.2612, 0.8728, 0.0911], ["C", "2i", 0.2838, 0.549, 0.8837], ["C", "2i", 0.2853, 0.7671, 0.7844], ["C", "2i", 0.3004, 0.8458, 0.2266], ["C", "2i", 0.3526, 0.4874, 0.6298], ["C", "2i", 0.3818, 0.4516, 0.7611], ["C", "2i", 0.3842, 0.6598, 0.6674], ["H", "2i", 0.0045, 0.4049, 0.7992], ["H", "2i", 0.0016, 0.5904, 0.9357], ["H", "2i", 0.0026, 0.8273, 0.8257], ["H", "2i", 0.0055, 0.7452, 0.6416], ["H", "2i", 0.0325, 0.513, 0.3871], ["H", "2i", 0.0531, 0.9544, 0.2978], ["H", "2i", 0.1022, 0.8525, 0.0412], ["H", "2i", 0.1362, 0.807, 0.4384], ["H", "2i", 0.1923, 0.4184, 0.2805], ["H", "2i", 0.1842, 1.0055, 0.5652], ["H", "2i", 0.206, 0.434, 0.5572], ["H", "2i", 0.2404, 0.7264, 0.1958], ["H", "2i", 0.2814, 0.0758, 0.3846], ["H", "2i", 0.3145, 0.9925, 0.1182], ["H", "2i", 0.3264, 0.5149, 0.9713], ["H", "2i", 0.3276, 0.887, 0.8068], ["H", "2i", 0.3261, 0.3295, 0.7233], ["H", "2i", 0.3292, 0.6725, 0.5678], ["H", "2i", 0.3814, 0.9044, 0.5126], ["H", "2i", 0.46, 0.8579, 0.2704], ["H", "2i", 0.4559, 0.4294, 0.5655], ["H", "2i", 0.457, 0.2968, 0.295], ["H", "2i", 0.4596, 0.5325, 0.1897], ["P", "2i", 0.3835, 0.752, 0.9531], ["Se", "2i", 0.3026, 0.2, 0.9671]], "relaxed_in": "r²SCAN+rVV10", "before_relaxation": {"source": "a measured one from the Crystallography Open Database", "space_group": "P-1", "cell": {"a": 7.065, "b": 9.834, "c": 10.628, "alpha": 115.83, "beta": 101.47, "gamma": 92.32}, "sites": [["C", "2i", 0.0351, 0.4217, 0.2759], ["C", "2i", 0.0558, 0.5294, 0.8393], ["C", "2i", 0.0567, 0.7335, 0.7454], ["C", "2i", 0.2039, 0.9486, 0.3392], ["C", "2i", 0.2304, 0.9096, 0.4652], ["C", "2i", 0.2552, 0.8692, 0.0882], ["C", "2i", 0.2809, 0.5505, 0.8841], ["C", "2i", 0.2825, 0.7662, 0.787], ["C", "2i", 0.2977, 0.8424, 0.2216], ["C", "2i", 0.3529, 0.4902, 0.6345], ["C", "2i", 0.3808, 0.4549, 0.7638], ["C", "2i", 0.3831, 0.6604, 0.6717], ["H", "2i", 0.0065, 0.4202, 0.8035], ["H", "2i", 0.008, 0.5878, 0.9266], ["H", "2i", 0.0077, 0.8147, 0.8214], ["H", "2i", 0.0095, 0.7414, 0.655], ["H", "2i", 0.0251, 0.5009, 0.371], ["H", "2i", 0.0628, 0.9401, 0.298], ["H", "2i", 0.1126, 0.8472, 0.0462], ["H", "2i", 0.1572, 0.8088, 0.4332], ["H", "2i", 0.1756, 0.4186, 0.2783], ["H", "2i", 0.1818, 0.9864, 0.5429], ["H", "2i", 0.2191, 0.4453, 0.5737], ["H", "2i", 0.2481, 0.7351, 0.1937], ["H", "2i", 0.2634, 0.0555, 0.3745], ["H", "2i", 0.2978, 0.9779, 0.1171], ["H", "2i", 0.3189, 0.5221, 0.9643], ["H", "2i", 0.3217, 0.8736, 0.8062], ["H", "2i", 0.3312, 0.3457, 0.7277], ["H", "2i", 0.3351, 0.6701, 0.5823], ["H", "2i", 0.3692, 0.9085, 0.5005], ["H", "2i", 0.4407, 0.8586, 0.2605], ["H", "2i", 0.4451, 0.4386, 0.576], ["H", "2i", 0.475, 0.3026, 0.2948], ["H", "2i", 0.4775, 0.5301, 0.1933], ["P", "2i", 0.3779, 0.7505, 0.9519], ["Se", "2i", 0.3128, 0.2012, 0.9703]]}}, "measured": ["Measured at 120 K: a = 7.065 Å, b = 9.834 Å, c = 10.628 Å, α = 115.83°, β = 101.47° and γ = 92.32° (Lister et al., Organometallics, 2014; COD 4082504). The relaxed volume is 4.2% smaller. In the measured cell, the relaxed fractional coordinates put every atom but H within 0.09 Å of its measured place, and every H within 0.23 Å. A measured place of H is often rough, above all where it was found with X-rays, which hardly see H and put it too near the atom that it is bonded to."], "notes_on_the_results": {"notes": ["The strongest bonds, judged by their lengths, form separate C₁₂H₂₃PSe groups, and the shortest contact between those is H–H at 2.12 Å. Between atoms other than H it is C–C at 3.64 Å.", "The formation energy is relative to graphite, H₂ molecules, black P (measured enthalpies usually start from red P or else from white P, which lies higher) and trigonal Se.", "No moments survive from a start with parallel spins.", "The band gap is indirect, from the zone-boundary point k = (0.5, 0, 0) to a point near k = (0, 0.25, −0.5). The least direct gap lies at a point near k = (0.06, 0.08, −0.55). Here k is in the reciprocal axes of the conventional cell."]}, "run_times": {"relaxation_and_ground_state": ["The learned potential PET-MAD, first guess at the structure, which DFT may not use (74 atoms): 50 s on 4 vCPUs (AMD EPYC).", "r²SCAN+rVV10 single point (74 atoms, 18 k-points, spin-polarised): 8 s on 16 vCPUs (AMD EPYC).", "r²SCAN+rVV10 relaxation, 2 runs (74 atoms): 16 s (80 k-points, 2 steps) and 22 s (18 k-points, 9 steps) on 16 vCPUs.", "r²SCAN+rVV10 single point with band energies, 3 runs (74 atoms, 24 k-points): from 7 s (bands at 15 k-points) to 13 s (bands at 77 k-points) on 16 vCPUs (AMD EPYC), summing to 30 s.", "Together these used 24 vCPU-minutes."]}}